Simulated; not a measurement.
{"formula": "V2GeN", "space_group": "P6_3/mmc", "property": "phonon-limited electrical resistivity", "method": {"name": "An attempt at harmonic phonons and their coupling to each spin's electrons by linear response in PBEsol, without spin–orbit coupling", "program": "dft", "known_error": "It leaves out magnons and disorder of the spins, and in our tests it gave 0.24 to 0.79 times the measured resistivities of seven magnets that are ordered at 300 K, and Fe's current a polarisation of 21%, against 77% measured in a film (arXiv:2412.20531)."}, "notes": ["It's in PBEsol since we don't run r²SCAN's linear response on magnets.", "The remaining notes are on the crystal's structure and ground state.", "r²SCAN can give a metal moments that are too large, or that the real one lacks, and can choose the wrong order."], "structure": {"cell": {"a": 3.001, "c": 12.208}, "sites": [["V", "4f", "1/3", "2/3", 0.5852], ["Ge", "2c", "1/3", "2/3", 0.25], ["N", "2a", 0, 0, 0]], "relaxed_in": "r²SCAN", "starting_structure": "a calculated one, made by putting other elements into a structure from the Materials Project or the Crystallography Open Database and relaxing it with the learned potential PET-OMat"}, "values": {"resistivity_300K_microohm_cm": null}, "ground_state": {"method": "r²SCAN", "program": "dft", "energy_above_hull_meV_per_atom": 48, "magnetic_order": "antiferromagnetic"}, "notes_on_the_results": {"notes": ["No value is given. PBEsol loses its moments, so the response would be of another state than the ground state's. Either state may be the real one."]}, "run_times": {"this_property": ["PBEsol single point, 3 runs (8 atoms): from 9 s (1,156 k-points) to 30 s (1,156 k-points, spin-polarised) on 4 vCPUs (Intel Xeon), summing to 53 s.", "PBEsol relaxation (8 atoms, 432 k-points, spin-polarised, 6 steps): 13 s on 4 vCPUs (Intel Xeon).", "Together these used 4.4 vCPU-minutes."]}}